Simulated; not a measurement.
{"formula": "Nb3Mo2Mn", "space_group": "Cmmm", "property": "Bader charges", "method": {"name": "r²SCAN, with Bader's analysis of the density", "program": "our DFT code", "known_error": "In our tests on over 100 crystals, our DFT code's and VASP's mean charges of an element differed by 0.01 e in the median, and by about 0.3 e at most, in perchlorates, where our DFT code's match a calculation with all the electrons."}, "notes": ["Sites are numbered by element in the order of the structure's list, and are given only where an element's atoms differ by 0.05 e or more.", "A Bader charge is not an oxidation state: in a salt it's usually smaller, and in an alloy it also counts how the atoms share the space.", "Our own script averages the atoms' charges, and gives any maximum of the density on a bond between two like atoms of a non-metal or metalloid to those atoms.", "Electrons between the atoms, as in an electride, count as an atom's unless the density has a maximum there.", "The remaining notes are on the crystal's structure and ground state.", "r²SCAN can give a metal moments that are too large, or that the real one lacks, and can choose the wrong order."], "structure": {"cell": {"a": 4.526, "b": 13.578, "c": 6.394}, "sites": [["Nb", "4k", 0, 0, 0.2481], ["Nb", "8n", 0, 0.3337, 0.2473], ["Mo", "2b", 0.5, 0, 0], ["Mo", "2c", 0.5, 0, 0.5], ["Mo", "4i", 0, 0.1671, 0], ["Mn", "4j", 0, 0.1688, 0.5]], "relaxed_in": "r²SCAN", "starting_structure": "a calculated one from the Alexandria database"}, "values": {"mean_charges_e": {"Nb": 0.54, "Mo": -0.64, "Mn": -0.35}, "charges_of_unlike_sites_e": {"Mo1": -0.56, "Mo2": -0.71, "Mo3": -0.64}, "mean_basin_volumes_Å3": {"Nb": 15.5, "Mo": 18.3, "Mn": 15.1}}, "ground_state": {"method": "r²SCAN", "program": "our DFT code", "energy_above_hull_meV_per_atom": 57, "magnetic_order": "antiferromagnetic"}, "run_times": {"this_property": ["Our DFT code, r²SCAN single point with Bader charges (24 atoms, 216 k-points, spin-polarised): 2.6 min on 16 vCPUs (AMD EPYC)."]}}